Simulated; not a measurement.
{"formula": "Y2FeGaC", "space_group": "P4/mmm", "property": "altermagnetism and spin splitting", "method": {"name": "r²SCAN", "program": "dft", "known_error": "Its classing of a given order agreed with a second analysis for all 137 antiferromagnets in our tests, so it is as sure as the calculated order and structure."}, "notes": ["The remaining notes are on the crystal's structure and ground state.", "r²SCAN puts the magnetic metals Cr, Fe and Co too low in energy beside many of their compounds, so one that has been made can seem unstable, most of all where that element is among its competing phases.", "r²SCAN can give a metal moments that are too large, or that the real one lacks, and can choose the wrong order."], "structure": {"cell": {"a": 4.98, "c": 3.756}, "sites": [["Y", "2e", 0, 0.5, 0.5], ["Fe", "1a", 0, 0, 0], ["Ga", "1c", 0.5, 0.5, 0], ["C", "1b", 0, 0, 0.5]], "relaxed_in": "r²SCAN", "starting_structure": "a calculated one from the Alexandria database"}, "values": {"is_altermagnet": false, "largest_spin_moment_within_a_sphere_μB": 2.15}, "ground_state": {"method": "r²SCAN", "program": "dft", "energy_above_hull_meV_per_atom": 30, "magnetic_order": "antiferromagnetic"}, "notes_on_the_results": {"notes": ["In the calculated order, spins are opposed in all of the Fe–Fe pairs at 3.76 Å and in half at 4.98 Å. The real crystal's pattern can be another.", "It isn't an altermagnet, since a translation takes one spin's atoms to the other's, which makes the two spins' bands the same at every k-point. None of the orders that were searched is one."]}}